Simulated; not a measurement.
{"formula": "BiSiTe3", "space_group": "R-3", "property": "point defect", "of": {"defect": "interstitial H"}, "method": {"name": "r²SCAN+rVV10 supercell at one k-point, searched from several starting structures in PBEsol, corrected for its size, and set against HSE06's band edges", "program": "VASP 6.6.1, with our DFT code for the band edges and the permittivity, and pydefect 0.10.1 for the correction", "known_error": "Hydrogen's levels were 0.07 eV from measured ones on average in eight semiconductors; formation energies were 0.5 eV off for Schottky and Frenkel pairs, nearly all in halides, and a like calculation of neutral oxygen vacancies was 0.8 eV off."}, "notes": ["Charges from +1 to −1 were calculated, in a supercell of 50 atoms whose images lie 11.1 Å apart. There, at one mean-value k-point, away from Γ, VASP relaxed 13 defect structures with PBEsol, and then, with r²SCAN+rVV10, the best at each charge that the defect held. A relaxation stops, often at its first step in the second functional, once it is predicted to gain under 4 meV more in the first or 8 meV in the second, and that gain is counted. One that runs out of steps may have up to 50 meV left. The size correction (after Kumagai and Oba) uses a static permittivity of 10 to 33 by axis.", "H₂ is taken as no richer than at 1000 K and 1 bar, and all else is at 0 K.", "Only its likeliest places were calculated, so a lower one may have been missed. Only the nearest neighbours are listed, so longer bonds may be left out.", "The remaining notes are on the crystal's structure and ground state.", "The ground state's two gaps alone don't show whether spin–orbit coupling has inverted the bands.", "Without spin–orbit coupling, the gap in r²SCAN+rVV10 of a compound of Pb, Bi or Po can be far wider than the real one, as it is in PbTe and Bi₂Te₃.", "With spin–orbit coupling a gap in r²SCAN+rVV10 is usually too narrow, unless the bands are inverted, so it needn't be nearer the real one than the gap without."], "structure": {"cell": {"a": 7.302, "c": 21.84}, "sites": [["Bi", "6c", 0, 0, 0.1671], ["Si", "6c", 0, 0, 0.4471], ["Te", "18f", 0.002, 0.3272, 0.591]], "relaxed_in": "r²SCAN+rVV10", "starting_structure": "a calculated one from the Open Quantum Materials Database"}, "values": {"host_band_gap_eV": 1.24, "stable_charges": [1, -1], "transition_levels": [{"charges": "+1/-1", "above_valence_band_eV": 0.41, "below_conduction_band_eV": 0.82}], "formation_energy_with_fermi_level_at_valence_band_top_eV": {"+1": 1.28, "-1": 2.11}, "formation_energy_with_fermi_level_in_mid_gap_eV": 1.49, "growth_for_these_energies": {"favours_the_defect": "most", "chemical_potentials_from_elements_at_0_K_eV": {"H": -0.71}, "in_equilibrium_with": ["H₂ gas at 1000 K and 1 bar"]}}, "ground_state": {"method": "r²SCAN+rVV10", "program": "our DFT code", "energy_above_hull_meV_per_atom": 0, "magnetic_order": "none"}, "notes_on_the_results": {"notes": ["Aligned by the mean electrostatic potential, HSE06's valence-band top lies 0.16 eV below r²SCAN+rVV10's, and its conduction-band bottom 0.06 eV above r²SCAN+rVV10's, whose gap is 1.02 eV with the supercell's settings. These values leave out spin–orbit coupling, which narrows the ground state's gap by 0.73 eV. Unless it is said below, a deep level stays put while those edges move, so its depth changes by that edge's shift.", "The level (+1/−1) takes more than one electron at once (negative U), and there the charge 0 lies 0.40 eV higher by a hydrogen-like estimate.", "At a charge of +1, it has 2 Te at 1.79 to 2.17 Å. At a charge of −1, it has 1 Si at 1.49 Å."]}, "run_times": {"this_property": ["Our DFT code, r²SCAN single point, 2 runs (10 atoms): 7 s (32 k-points) and 12 s (5×5×5 k-mesh) on 4 vCPUs (AMD EPYC).", "Our DFT code, r²SCAN single point with band energies, 3 runs (10 atoms): from 7 s (32 k-points, bands at 4 k-points) to 21 s (32 k-points, bands at 51 k-points) on 4 vCPUs (AMD EPYC), summing to 38 s.", "Our DFT code, HSE06 single point with band energies (10 atoms, 4×4×4 k-mesh, bands at 2 k-points): 1.7 min on 16 vCPUs (AMD EPYC).", "Our DFT code, r²SCAN DFPT Γ-point phonons, permittivity and Born charges with their ground state (10 atoms, 81 k-points, further k-points of its own for the field's response): 97 s on 16 vCPUs (AMD EPYC).", "pydefect, finite-size charge corrections, 14 runs: 2 s each on 4 vCPUs (AMD EPYC), summing to 28 s.", "Its runs, timed or not, include those on the perfect crystal, and any on an element, but not those behind its hull of competing phases."]}}